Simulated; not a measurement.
{"formula": "Bi3Mg2Nb3O14", "space_group": "R-3m", "property": "effective masses", "method": {"name": "r²SCAN without spin–orbit coupling or phonons, as the bare bands' conductivity masses, averaged over each edge's carriers at 300 K", "program": "The DFT code and BoltzTraP2 26.3.1", "known_error": "Without spin–orbit coupling, masses in compounds of Tl, Pb, Bi, Po or At can be far off, and in our tests on two lead chalcogenides were about four times the measured ones or more."}, "notes": ["A carrier's mass is the harmonic mean over directions.", "The distance to the next band is the least at one k-point, among the states within 0.1 eV of the edge.", "Spin–orbit coupling on its heavy atoms can change the masses markedly.", "Coordinates of k are in the reciprocal axes of the conventional cell.", "The remaining notes are on the crystal's structure and ground state.", "With spin–orbit coupling a gap in r²SCAN is usually too narrow, so it needn't be nearer the real one than the gap without."], "values": {"electron_mass_mₑ": 0.6, "electron_masses_by_direction_mₑ": {"in the ab plane": 0.99, "along c": 0.34}, "electron_density_of_states_mass_mₑ": 0.63, "effective_density_of_conduction_states_at_300_K_per_cm3": 1.3e+19, "conduction_bottom_at": "zone-boundary point k = (0, 0, 1.5)", "distance_to_the_next_conduction_band_eV": 0.14, "hole_mass_mₑ": 1.9, "hole_masses_by_direction_mₑ": {"in the ab plane": 3.7, "along c": 0.98}, "hole_density_of_states_mass_mₑ": 3.0, "effective_density_of_valence_states_at_300_K_per_cm3": 1.3e+20, "valence_top_at": "zone-boundary point k = (0, 0, 1.5)", "distance_to_the_next_valence_band_eV": 0.0}, "structure": {"cell": {"a": 7.447, "c": 17.601}, "sites": [["Bi", "9d", 0.5, 0, 0.5], ["Mg", "3a", 0, 0, 0], ["Mg", "3b", 0, 0, 0.5], ["Nb", "9e", 0.5, 0, 0], ["O", "6c", 0, 0, 0.1109], ["O", "18h", 0.1307, 0.8693, 0.6858], ["O", "18h", 0.1444, 0.8556, 0.4434]], "relaxed_in": "r²SCAN", "starting_structure": "a calculated one from the Materials Project"}, "ground_state": {"method": "r²SCAN", "program": "dft", "energy_above_hull_meV_per_atom": 68, "magnetic_order": "none"}, "notes_on_the_results": {"notes": ["Two bands meet at the valence top, to within 5 meV.", "The remaining notes are on the crystal's structure and ground state.", "Without spin–orbit coupling, a wide gap in r²SCAN of an oxide of Bi is typically within about 10% of the measured edge of absorption."]}, "run_times": {"this_property": ["r²SCAN single point with band energies, 6 runs (22 atoms, 50 k-points): from 7 s (bands at 32 k-points) to 36 s (bands at 320 k-points) on 16 vCPUs (AMD EPYC), summing to 98 s.", "BoltzTraP2, band interpolation and Boltzmann transport (22 atoms, 9 bands, 298 irreducible k-points): 13 s on 4 vCPUs (AMD EPYC).", "Together these used 27 vCPU-minutes."]}}